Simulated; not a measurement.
{"formula": "BiCoSe", "space_group": "Pmn2_1", "property": "orbital make-up of the electronic states", "method": {"name": "r²SCAN, with Löwdin's projections of the states", "program": "our DFT code", "known_error": "In our tests on 61 crystals, our DFT code and VASP agreed within 0.05 eV on a centre and 1 point on a share nine times in ten, but another choice of orbitals often changes a share by 10 to 60% of itself, and typically moves a centre by 0.1 eV, or by 0.3 for an early metal's d and 0.7 for a metal's p."}, "notes": ["Our DFT code projects the states on free atoms' orbitals, made orthogonal by Löwdin's method, and our own script averages over energy, so counts and shares are approximate.", "A shell's centre is the mean energy of the middle 80% of its filled states, over all its element's atoms, and its marks are the means around their 10% and 90% points. Its count includes its share of the bonds, so a formally empty shell has one too.", "Energies are from the Fermi level, and states are counted down to −12 eV, or −17 for Bi 6s, Bi 6p and Se 4p. A shell may have gaps between its marks, so its centre is a mean and needn't be a level. Weight in a distant band can pull a mark far out, and the centre too.", "Densities of states are of both spins, and are converged to about 5%, except beside narrow peaks and in dips. Those at the Fermi level are averaged over about 0.1 eV, so beside a steep edge they take in its tail.", "The rest of the states lies in shells that aren't named, such as most elements' outer s, or in no orbital, as between the atoms. Most metals' empty p shells aren't projected on, so their neighbours' counts and shares take in part of that weight.", "These states are calculated without spin–orbit coupling, which would split Bi 6p and Se 4p.", "The remaining notes are on the crystal's structure and ground state.", "r²SCAN puts the magnetic metals Cr, Fe and Co too low in energy beside many of their compounds, so this crystal's energy above the hull may be too high."], "caution": "The crystal's structure or ground state is in some doubt; see the notes after the results.", "values": {"filled_shells": {"Bi 6s": {"electrons_per_atom": 1.8, "centre_eV": -11.31, "lower_mark_eV": -13.1, "upper_mark_eV": -7.5}, "Bi 6p": {"electrons_per_atom": 3.1, "centre_eV": -3.49, "lower_mark_eV": null, "upper_mark_eV": -1.2}, "Co 3d": {"electrons_per_atom": 7.9, "centre_eV": -1.83, "lower_mark_eV": -3.7, "upper_mark_eV": -0.9}, "Se 4p": {"electrons_per_atom": 4.5, "centre_eV": -4.09, "lower_mark_eV": -6.2, "upper_mark_eV": -1.5}}, "states_at_the_fermi_level_per_eV_per_atom": 0.18, "mean_states_per_eV_per_atom_in_ranges_from_the_fermi_level": {"−1.5 to 0 eV": 0.92, "−0.3 to 0 eV": 0.13, "0 to 0.3 eV": 0.51, "0 to 1.5 eV": 0.47}, "shares_at_the_fermi_level_percent": {"Co 3d": 53, "Bi 6p": 20, "Se 4p": 18, "Bi 6s": 3, "the rest": 5}, "states_at_the_fermi_level_per_eV_per_atom_of_its_element": {"Bi 6s": 0.019, "Bi 6p": 0.11, "Co 3d": 0.28, "Se 4p": 0.099}}, "structure": {"cell": {"a": 3.773, "b": 5.176, "c": 6.139}, "sites": [["Bi", "2a", 0, 0.0278, 0], ["Co", "2a", 0, 0.283, 0.3616], ["Se", "2a", 0, 0.4604, 0.7225]], "relaxed_in": "r²SCAN", "starting_structure": "a calculated one from the Alexandria database"}, "ground_state": {"method": "r²SCAN", "program": "our DFT code", "energy_above_hull_meV_per_atom": 98, "magnetic_order": "antiferromagnetic"}, "notes_on_the_results": {"notes": ["Part of Bi 6p lies far down, among the s bands, which pull its lower mark down to −7.8 eV, so that isn't given as a value.", "Within 1.5 eV of the Fermi level the density of states, per eV and atom and averaged over about 0.1 eV, is highest (2.03) at −1.30 eV. It stays above half of that from −2.33 to −0.93 eV, which reaches beyond those 1.5 eV. Within 1.5 eV of the Fermi level it is lowest (0.12) at −0.10 eV.", "The remaining notes are on the crystal's structure and ground state.", "DFT often gives a metal weak moments that the real one lacks, so this one's may not be real."]}, "run_times": {"this_property": ["Our DFT code, r²SCAN single point with density of states (12 atoms, 294 k-points, 1,584-point k-mesh for the density of states, spin-polarised): 3.0 min on 16 vCPUs (AMD EPYC)."]}}